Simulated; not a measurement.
{"formula": "YbCuSb", "space_group": "P6_3/mmc", "property": "orbital make-up of the electronic states", "method": {"name": "r²SCAN, with Löwdin's projections of the states", "program": "our DFT code", "known_error": "In our tests on 61 crystals, our DFT code and VASP agreed within 0.05 eV on a centre and 1 point on a share nine times in ten, but another choice of orbitals often changes a share by 10 to 60% of itself, and typically moves a centre by 0.1 eV, or by 0.3 for an early metal's d and 0.7 for a metal's p."}, "notes": ["Our DFT code projects the states on free atoms' orbitals, made orthogonal by Löwdin's method, and our own script averages over energy, so counts and shares are approximate.", "A shell's centre is the mean energy of the middle 80% of its filled states, over all its element's atoms, and its marks are the means around their 10% and 90% points. Its count includes its share of the bonds, so a formally empty shell has one too.", "Energies are from the Fermi level, and states are counted down to −12 eV, or −17 for Yb 5d, Sb 5s and Sb 5p. A shell may have gaps between its marks, so its centre is a mean and needn't be a level. Weight in a distant band can pull a mark far out, and the centre too.", "Densities of states are of both spins, and are converged to about 5%, except beside narrow peaks and in dips. Those at the Fermi level are averaged over about 0.1 eV, so beside a steep edge they take in its tail.", "The rest of the states lies in shells that aren't named, such as most elements' outer s, or in no orbital, as between the atoms. Most metals' empty p shells aren't projected on, so their neighbours' counts and shares take in part of that weight.", "The d shell of Yb is wide enough to take in part of the neighbours' states, so its weight in the filled states and at the Fermi level can be too high.", "These states are calculated without spin–orbit coupling, which would split Sb 5p and Yb 4f.", "The remaining notes are on the crystal's structure and ground state.", "r²SCAN binds trivalent Yb too weakly, by about 0.6 eV for each Yb atom beyond its usual error, and divalent YbCl₂ by 0.4, in our tests against measurement."], "caution": "The crystal's structure or ground state is in some doubt; see the notes after the results.", "values": {"filled_shells": {"Yb 5d": {"electrons_per_atom": 1.9, "centre_eV": null, "lower_mark_eV": null, "upper_mark_eV": -1.1}, "Yb 4f": {"electrons_per_atom": 13.8, "centre_eV": -0.32, "lower_mark_eV": -0.4, "upper_mark_eV": -0.3}, "Cu 3d": {"electrons_per_atom": 9.8, "centre_eV": -3.64, "lower_mark_eV": -4.5, "upper_mark_eV": -2.7}, "Sb 5s": {"electrons_per_atom": 1.4, "centre_eV": -10.48, "lower_mark_eV": -11.1, "upper_mark_eV": -7.3}, "Sb 5p": {"electrons_per_atom": 3.9, "centre_eV": -3.52, "lower_mark_eV": -5.7, "upper_mark_eV": -1.6}}, "states_at_the_fermi_level_per_eV_per_atom": 0.25, "mean_states_per_eV_per_atom_in_ranges_from_the_fermi_level": {"−1.5 to 0 eV": 3.19, "−0.3 to 0 eV": null, "0 to 0.3 eV": 0.3, "0 to 1.5 eV": 0.42}, "shares_at_the_fermi_level_percent": {"Yb 4f": 49, "Yb 5d": 27, "Sb 5p": 11, "Cu 3d": 5, "Sb 5s": 1, "the rest": 7}, "states_at_the_fermi_level_per_eV_per_atom_of_its_element": {"Yb 5d": 0.21, "Yb 4f": 0.37, "Cu 3d": 0.035, "Sb 5s": 0.007, "Sb 5p": 0.083}}, "structure": {"cell": {"a": 4.425, "c": 7.892}, "sites": [["Yb", "2a", 0, 0, 0], ["Cu", "2c", "1/3", "2/3", 0.25], ["Sb", "2d", "1/3", "2/3", 0.75]], "relaxed_in": "r²SCAN", "starting_structure": "a calculated one from the Materials Project"}, "ground_state": {"method": "r²SCAN", "program": "our DFT code", "energy_above_hull_meV_per_atom": 0, "magnetic_order": "none"}, "notes_on_the_results": {"notes": ["Part of Yb 5d lies far down, among the s bands, which pull its lower mark down to −10.4 eV, and can pull its centre too, which comes out at −4.37 eV, so neither is given as a value.", "No mean is given from −0.3 to 0 eV, since so many states lie near the range's far end that the table's steps of 0.05 eV, with a slight error in the Fermi level, could change it by over a tenth.", "Within 1.5 eV of the Fermi level the density of states, per eV and atom and averaged over about 0.1 eV, is highest (22.09) at −0.30 eV. It stays above half of that from −0.42 to −0.23 eV. Unaveraged, it is under 0.002, as in a gap or a very light band, from about −0.73 to −0.48 eV.", "The remaining notes are on the crystal's structure and ground state.", "r²SCAN puts ytterbium's filled 4f states too high, which often closes a gap. In that functional the crystal's electrons nearly fill whole bands, so the real one may well be a semiconductor."]}, "run_times": {"this_property": ["Our DFT code, r²SCAN single point with density of states (6 atoms, 405 k-points, 2,601-point k-mesh for the density of states): 37 s on 4 vCPUs (AMD EPYC)."]}}